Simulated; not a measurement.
{"formula": "Ag7Zn3Ga2", "space_group": "Fmmm", "property": "optical response and colour of a metal", "method": {"name": "r²SCAN", "program": "dft", "known_error": "In our tests on 21 metals, its reflectance near 633 nm missed the measured one by 4 percentage points in the median, but by 19 to 28 in copper, TiN and AuAl₂, and in an earlier test by 38 in VN."}, "notes": ["The spectrum is that of independent particles, without local fields or spin–orbit coupling. The free electrons' damping isn't calculated, but taken as 0.1 eV. The transitions between bands are smeared by 0.1 eV, and their lifetimes, which would smooth peaks and dips, are left out.", "A reflectance is a flat surface's at normal incidence, and the colour is that of its mirror reflection in daylight. They and ε are means over polarisations. The film is free-standing and has that mean ε, and the sunlight is AM1.5G. The sphere is far smaller than the wavelength, and a value for a range is a mean over photon energy.", "r²SCAN puts the filled d bands of Ag too high, so any transitions from them begin too low, in a true metal by some tenths of an eV.", "The lowest plasmon is taken as the first energy at which ε₁ rises through zero with an ε₂ under 2, or under 5 if that zero is sharp. The strongest peak of energy loss can lie far higher. Over 8 eV ε₁ often grazes zero, so the plasmon can be many eV wide, and another zero could have counted. Its energy hasn't been tested against measurement."], "structure": {"cell": {"a": 5.723, "b": 7.935, "c": 17.184}, "sites": [["Ag", "4a", 0, 0, 0], ["Ag", "8f", 0.25, 0.25, 0.25], ["Ag", "16j", 0.25, 0.25, 0.0844], ["Zn", "4b", 0, 0, 0.5], ["Zn", "8i", 0, 0, 0.1657], ["Ga", "8i", 0, 0, 0.3337]], "relaxed_in": "r²SCAN", "starting_structure": "a calculated one from the Alexandria database"}, "values": {"unscreened_plasma_energy_of_free_electrons_eV": 7.32, "least_unscreened_plasma_energy_over_polarisations_eV": 7.08, "polarisation_of_plasmon_and_onset": "none, as they are those of the mean ε", "lowest_plasmon_eV": 9.5, "interband_onset_eV": null, "reflectance_percent": {"450 nm": 80, "550 nm": 80, "633 nm": 79, "650 nm": 80}, "permittivity_at_633_nm": {"ε1": -22, "ε2": 17}, "interband_ε2": {"0.5 eV": 120, "0.75 eV": 60, "1 eV": 36, "1.25 eV": 27, "1.5 eV": 20, "2 eV": 15, "3 eV": 4.6, "5 eV": 3.8}, "plasmonic_quality_−ε1/ε2_at_633_nm": 1.3, "colour_CIELAB": {"L*": 92, "a*": 0, "b*": 0, "C*": 0}, "sunlight_absorbed_by_an_opaque_piece_percent": 17, "daylight_through_a_10_nm_film_percent": 23, "width_of_hyperbolic_range_eV": 0.0, "absorption_of_a_small_sphere_in_water_um2_per_um3": {"400 to 700 nm": 11, "700 to 1350 nm": 2.0}, "mean_interband_ε2_from_800_to_2500_nm": 45}, "ground_state": {"method": "r²SCAN", "program": "dft", "energy_above_hull_meV_per_atom": 50, "magnetic_order": "none"}, "notes_on_the_results": {"notes": ["The free electrons' plasma energy is 7.32 eV (7.3 along a, 7.5 along b and 7.1 along c). With the transitions between bands, the lowest plasmon lies at 9.50 eV, where the mean ε₁ rises through zero and ε₂, with the free electrons' part, is 1.8.", "The mean ε₂ of the transitions between bands is already over 1 at 0.3 eV, the lowest energy that is looked at, so no onset is given. A clear window, in which it stays under 1 just above the plasmon, is looked for only where the plasmon lies under 5 eV.", "At 633 nm, depending on the polarisation, it reflects 81% along a, 80% along b and 78% along c, a contrast of 3 points.", "The absorption of a small sphere of it in water has no strong, clear peak between 0.5 and 5 eV, but rises to 110 μm² per μm³ by 5 eV. The sphere's plasmon needs ε₁ near −3.5 and a small ε₂.", "The remaining notes are on the crystal's structure and ground state.", "The crystal's relaxation began in space group C2/m with 12 atoms in the primitive cell, and ended within 0.03 Å of the higher symmetry of space group Fmmm."]}, "run_times": {"this_property": ["r²SCAN single point with independent-particle optics (12 atoms, 324 k-points, 159 bands, k·p interpolation between the k-points): 71 s on 16 vCPUs (Intel Xeon)."]}}